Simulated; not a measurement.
{"formula": "Ti2FePd", "space_group": "P4/mmm", "property": "magnetic ordering temperature, exchange couplings and magnons", "method": {"name": "r²SCAN linear response, with a classical Monte Carlo", "program": "The DFT code and UppASD 6.0.2"}, "notes": ["The spins are turned slightly, with all the electrons free to relax, and the energy is mapped on E = −Σ J e·e over pairs of unit vectors, so a positive J favours parallel spins.", "The Curie–Weiss temperature is much rougher than an ordering temperature, and can have the wrong sign where couplings compete.", "A coupling's neighbours are the number of such pairs that an atom of its first site has, on average.", "The remaining notes are on the crystal's structure and ground state.", "r²SCAN can give a metal moments that are too large, or that the real one lacks, and can choose the wrong order."], "caution": "Some of these results are doubtful; see the notes after them.", "values": {"neel_temperature_K": 803, "mean_field_temperature_K": 1070, "curie_weiss_temperature_K": 911, "model_keeps_the_order": true, "magnon_bandwidth_meV": 432, "fastest_magnon_speed_km_per_s": 36, "mean_spins_by_hirshfeld_partitioning_μB": {"Fe": 1.74}, "chief_couplings": [{"pair": "Fe–Fe", "distance_Å": 3.03, "neighbours": 4, "spins": "parallel", "J_meV": 42.7}, {"pair": "Fe–Fe", "distance_Å": 4.28, "neighbours": 4, "spins": "parallel", "J_meV": 11.3}, {"pair": "Fe–Fe", "distance_Å": 6.05, "neighbours": 4, "spins": "parallel", "J_meV": 8.5}, {"pair": "Fe–Fe", "distance_Å": 6.37, "neighbours": 2, "spins": "opposed", "J_meV": 2.2}, {"pair": "Fe–Fe", "distance_Å": 7.05, "neighbours": 8, "spins": "opposed", "J_meV": -1.0}, {"pair": "Fe–Fe", "distance_Å": 7.67, "neighbours": 8, "spins": "opposed", "J_meV": -0.9}]}, "structure": {"cell": {"a": 3.027, "c": 6.366}, "sites": [["Ti", "2g", 0, 0, 0.2278], ["Fe", "1c", 0.5, 0.5, 0], ["Pd", "1d", 0.5, 0.5, 0.5]], "relaxed_in": "r²SCAN", "starting_structure": "a calculated one from the Alexandria database"}, "ground_state": {"method": "r²SCAN", "program": "dft", "energy_above_hull_meV_per_atom": 0, "magnetic_order": "antiferromagnetic"}, "notes_on_the_results": {"notes": ["In this calculation it is a metal. The moment on Ti (0.67 μB) counts as induced, and not as a spin. Induced moments are by Hirshfeld's partitioning. The spins of Fe are given the atoms' own moments, by Hirshfeld's partitioning, since the DFT code's figure for the moment that turns with each is much smaller, or of the other sign. The magnons depend on that choice, and are rough.", "All of one atom's couplings add up to: Fe +276 meV. In such a sum each counts as positive where it favours this order. The model fades them out between 12 and 24 Å, and each sum is of the faded ones, though the chief couplings are given whole. In the model, parallel spins lie 20 meV per spin above this order, with the structure held.", "In the model this order is stable against every small turn, so no spiral, canting or other order lies lower.", "The magnons are from linear spin-wave theory without anisotropy. The higher magnons would be broadened by the electrons' spin flips.", "The response is on a k-mesh of 784 points, with a smearing of 0.1 eV.", "A metal's distant couplings converge slowly. In our test on 142 metals of up to 16 atoms, by the force theorem, a k-mesh 1.5 times as fine, with the couplings faded out by 36 Å, changed the mean-field temperature by a median 1%. It changed those stiffnesses and magnon speeds that we would give as values by a median 3%, and one in ten by over 14%, and it reversed the order's stability against small turns in 9 of the metals.", "The remaining notes are on the crystal's structure and ground state.", "Against the structure on which the magnetic orders were first compared, the lowest one's relaxation strains the crystal by up to 2.7%."]}, "run_times": {"this_property": ["r²SCAN single point (8 atoms, 243 k-points, spin-polarised, light settings): 11 s on 4 vCPUs (AMD EPYC).", "r²SCAN single point with exchange couplings (8 atoms, 784 k-points, spin-polarised): 9.9 min on 4 vCPUs (Intel Xeon).", "UppASD, classical Heisenberg Monte Carlo temperature scan with the model's ground state and spin waves (2 spins and 990 couplings per cell, supercells of some thousands of spins): 8.1 min on 2 vCPUs (Intel Xeon).", "Together these used 57 vCPU-minutes."]}}